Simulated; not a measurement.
{"formula": "Rb2SrMgH6", "space_group": "Fm-3m", "property": "effective masses", "method": {"name": "r²SCAN without spin–orbit coupling or phonons, as the bare bands' conductivity masses, averaged over each edge's carriers at 300 K", "program": "The DFT code and BoltzTraP2 26.3.1", "known_error": "In our tests against HSE06 with spin–orbit coupling, r²SCAN's mean masses were 8% off for the electrons of 12 semiconductors and 13% off for the holes of nine, which were mostly too light."}, "notes": ["The distance to the next band is the least at one k-point, among the states within 0.1 eV of the edge.", "Coordinates of k are in the reciprocal axes of the conventional cell.", "The remaining notes are on the crystal's structure and ground state.", "The gap in r²SCAN is typically 20 to 30% too narrow, by our tests."], "values": {"electron_mass_mₑ": 0.51, "electron_density_of_states_mass_mₑ": 1.0, "effective_density_of_conduction_states_at_300_K_per_cm3": 2.7e+19, "conduction_bottom_at": "X", "distance_to_the_next_conduction_band_eV": 1.75, "hole_mass_mₑ": 2.2, "hole_density_of_states_mass_mₑ": 14, "effective_density_of_valence_states_at_300_K_per_cm3": 1.3e+21, "valence_top_at": "near k = (0.57, 0.57, 0)", "distance_to_the_next_valence_band_eV": 0.0}, "structure": {"cell": {"a": 8.829}, "sites": [["Rb", "8c", 0.25, 0.25, 0.25], ["Sr", "4a", 0, 0, 0], ["Mg", "4b", 0.5, 0.5, 0.5], ["H", "24e", 0.2726, 0, 0]], "relaxed_in": "r²SCAN", "starting_structure": "a calculated one from the Open Quantum Materials Database"}, "ground_state": {"method": "r²SCAN", "program": "dft", "energy_above_hull_meV_per_atom": 42, "magnetic_order": "none"}, "run_times": {"this_property": ["r²SCAN single point with band energies, 3 runs (10 atoms, 4×4×4 k-mesh): from 6 s (bands at 20 k-points) to 14 s (bands at 122 k-points) on 4 vCPUs (Intel Xeon), summing to 32 s.", "r²SCAN single point with band energies, 3 runs (10 atoms, 4×4×4 k-mesh): from 5 s (bands at 252 k-points) to 14 s (bands at 320 k-points) on 16 vCPUs (Intel Xeon), summing to 27 s.", "BoltzTraP2, band interpolation and Boltzmann transport (10 atoms, 3 bands, 409 irreducible k-points): 19 s on 4 vCPUs (AMD EPYC).", "Together these used 11 vCPU-minutes."]}}